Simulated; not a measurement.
{"film": "Rh", "face": "Rh(111)", "precursor": "Rh(acac)3", "co_reactants": ["NH3"], "abbreviations": {"Hacac": "acetylacetone (enol), C5H8O2", "acac": "acetylacetonate, C5H7O2"}, "about": "A calculated cycle of thermal atomic layer deposition (ALD), in growth on one face of the film itself, so it says nothing of nucleation on another material. Its values are calculated, and use a measurement only where they say so. The precursor and the process may never have been tried, and volatility wasn't calculated. * marks an adsorbed species, (g) a gas and (s) a solid. Formulas show which atoms are joined, and no multiple bonds.", "caveat": "In rev-vdW-DF2's tests of this slab with Cl, CO and an adatom, a finer k-mesh than the energies' moved an energy of adsorption by up to 0.01 eV (0.6%), a wider cell (where the site was the same) by 0.04 eV (2.1%), and more held layers by 0.06 eV (3.0%), where the percentages are of those energies' mean size. The clean slab has no moment in rev-vdW-DF2, but r²SCAN+rVV10 has a magnetic state that is 3 meV an atom lower, which isn't used.", "series": ["Thermal ALD on Rh(111) with NH3, in which the metal's precursor changes", "Thermal ALD on Rh(111) from Rh(acac)3, in which the co-reactant changes", "Thermal ALD from Rh(acac)3 and NH3, in which the film or its face changes"], "conditions": "Rh(acac)3 at 10 Pa for 2 s, then NH3 at 100 Pa for 10 s, each followed by 5 s in vacuum.", "method": {"slab": "The slab was cut from the crystal at rev-vdW-DF2's lattice (a = 3.811 Å), and is 6.6 Å thick, with its lowest 50% of atoms held.", "dft": "Plane-wave PAW DFT in our DFT code. Each adsorbed fragment and each step was calculated alone on a slab about 11 to 14 Å wide. Learned potentials proposed poses and paths, and rev-vdW-DF2 gave the structures and the adsorbates' harmonic vibrations. r²SCAN+rVV10, optB88-vdW and RPBE are single points on those. optB88-vdW is close kin to rev-vdW-DF2, so their agreement shows little. RPBE has no dispersion, and can leave a molecule unbound on those structures, which acts as a false barrier to its landing, so its kinetics means little for bulky precursors. r²SCAN+rVV10 would make this slab a magnet, so for states with a moment it ran without spin, and rev-vdW-DF2's change with spin was added. ", "network": "The steps were listed by rule: the loss of each ligand, the scissions of small fragments, chosen transfers of H and of ligands, and the ways to volatile products. A step outside that list may be faster. A metal complex or silane that any of our cycles doses is taken only in the pose in which it lands, even where a step makes it on the face. Some have a form that is lower by 0.2 to about 2 eV, so such a step can be far too slow. A larger ligand breaks down only by the one or two routes that a rough search with the learned potential PET-MAD found easiest, and takes H in one order. That choice matters: for one Ru precursor, adding other cycles' carbon fragments cut the growth 7 to 600 times, and the precursor's own deposition thousands of times.", "rates": "Harmonic transition-state theory, on the adsorbates' own modes less a saddle's lowest, with those under 50 cm⁻¹ raised to that, and ideal gases with their full entropy. There's no tunnelling, and equivalent paths count once. Diffusion and a molecule's landing in its adsorbed state are assumed to have no barrier. An atom joins or leaves a solid, with no barrier, as a bare adatom. On a flat face a lone one usually lies well above the solid, so the last ligand may leave more easily at a real step or island. A metal atom can also do so with one of the face's O, as at a kink, and in a further run with one halogen. Either can give etching, which may or may not be real. Where DFT's layers of a compound film's own elements, or of Al or Zn, gather into islands, atoms also pass straight between those and the solids, which can speed etching as well as growth, though a step's values are a lone adatom's. Other atoms first have to leave theirs.", "simulation": "Our own mean-field rate equations, with 15 sites a nm² and nothing fitted to measurements, ran from the clean face for up to 100 cycles. Residues can go on building up for thousands, so even a growth that isn't marked as still changing may later fall, or stop. By-products never return, one with a metal, Si or B but no C or H leaves no faster than its vapour pressure in that functional allows (where it isn't also a reactant, and the calculated solids and 100 Pa of O2 can make it up; RPBE's is often many powers of ten above the others', and can give false etching), and the face keeps its structure. In a cycle, residues stay on top and block the face, and a solid that their chemical potentials favour is only noted. The precursor was also run by itself, on the steps that all its cycles on this face share, and once more with its metal's carbides, nitrides, oxides and phosphides free to grow and one atomic layer of the film within reach. Any carbon of its own can also become graphite, with no barrier, in a third such run, and in no other. In those three its own O, and its N except on a nitride, are crowded as its other fragments are. No other solid has a surface of its own, so the model can miss the growth of an oxide that ends a real window. The cycles ended sooner only where they repeated exactly, or were very slow to integrate. Any others are marked as still changing if their deposit varied by over 5% plus 0.005 atoms a nm² in the last 30, unless they swing. A swing's mean can depend on the time steps. Bare foreign adatoms that are under 1e-20 a site name no solid, unless the face also holds islands of them, or bare carbon chains.", "crowding": "A fragment's binding weakens as in DFT's layers of it, or of one with the same two or more atoms other than H, and steeply beyond the densest, which a small cell can make too sharp for a large ligand. Any other, and NH3, is raised by the layer's spreading pressure times its van der Waals footprint, and if it's volatile by at most its binding. Any attraction in DFT's layers is left out, unless single atoms gather into islands. A gas with a calculated vapour pressure counts as volatile above 1e-4 Pa, a sharp switch that can itself start or stop the growth. Only this cycle's own layers lend their curves, so another cycle on this face may crowd the same fragment differently. A molecule that may lie on top of the layer takes almost no room, so one that evaporates slowly can pile up past a layer. A metal complex's saddle is raised as its reactants are, and any other by the mean of its two sides. There are no hydrogen bonds between unlike species, so NH3 and H2O are hindered too much. In 5678 of our rev-vdW-DF2 calculations of a fragment or a saddle in a layer of another, made after this rule was chosen, the mean rise was 0.52 eV, and 0.80 eV by this rule, whose mean error was 0.50 eV (77% of the rises' mean size). 40% of those layers were of O, CO, Cl or F, and 75% on pure metals. A full layer can jam, since a step's products need their whole size in it, which can give a false lack of growth. Growth can be very sensitive to those sizes: making one residue 7% smaller cut one cycle's a hundredfold, and giving fragments that differ only in H their own sizes, in place of one, moved some onsets by over 200 K, in several functionals alike. The model also assumes that H crowds only H, that bare metal atoms crowd only each other, that a co-reactant's own O, N, halogen, Si, B, Al or Zn species crowd only each other (but for O beside a halide or oxide precursor), and that all the rest crowd each other. In DFT's layers those groups do crowd each other. The assumption stands in for a real layer's defects and for reactions on top of it, so the groups' amounts can add up to more than a real face holds. One further run has a single group. Where a layer was calculated in two cells, and its lone fragment binds more strongly in the wider one than in the narrower, that gain is left out, as is any smaller repulsion."}, "checks_against_measurements": ["This model missed our pass mark against published processes (70% of each outcome right, and temperatures within 50 K, better than guessing their median and 75% in order). So did an earlier version, whose cases guided its changes. It ran at its own doses, on flat faces, and is fitted to no case, but wasn't built blind to any. Growth counted, self-limited or not, at any temperature that the paper tried, unless one foreign solid stayed favoured. The figures are rev-vdW-DF2's. Its new cases are too few for a pass. Of 6 processes that grew the metal, it grew it in 3, but all of those are just old cases with one more dose. In 6 that grew an oxide or a nitride, it grew no metal, but nothing else either. For 7 precursors, its temperatures of decomposition were a mean 219 K from the published ones (42% of the absolute temperature; +162 K with its sign), or 120 K (23%; +40 K) if their carbon can become graphite, against 85 K for guessing their median. Many of the published ones are only upper bounds, and one is disputed. On the old cases, which are no test of the changes, it grew the metal in 19 of the 24 that did (RPBE in 4, and rev-vdW-DF2 in 2 if every adsorbate crowds every other), and wrongly in 3 of the 11 that didn't. It was off by 78 K (16%; +58 K) in 18 lowest reported temperatures of growth, against 47 K for guessing, and by 267 K (50%; +255 K) in 8 of decomposition, or 126 K (24%; +37 K) with graphite, against 86 K. Temperatures outside 50 to 650 °C count as those ends, and without graphite 9 of the 15 precursors didn't decompose below 650 °C. Most of the processes that grew the metal burn the ligands of Ru, Rh or Ir, and none confirms the model's growth from a chloride, or of a silicide or an aluminide.", "Against the tabulated enthalpies of 26 whole reactions of 12 precursors (halides, carbonyls and RuO₄), for each molecule of precursor, the mean absolute error was 1.57 eV (47% of the mean size) in rev-vdW-DF2, 1.59 (47%) in r²SCAN+rVV10, 1.94 (57%) in optB88-vdW and 1.76 (52%) in RPBE. Every one was too far uphill in every method, so the methods' spread doesn't show this error. VASP repeated three of them in all but RPBE, and was a further 0.05 to 0.36 eV uphill (2% to 13% of the error). In rev-vdW-DF2, 93 differences between them of over 0.3 eV (5.1 on average) were 15% off, and 95% had the right sign. So rev-vdW-DF2 missed our pass mark (0.5 eV and 15%). For 3 that burn two precursors' ligands, the mean absolute error was 5.53 eV (8.9% of the mean size) in rev-vdW-DF2, 4.46 (7.1%) in r²SCAN+rVV10, 5.67 (9.1%) in optB88-vdW and 4.88 (7.8%) in RPBE. So rev-vdW-DF2 missed our pass mark (the same).", "Against 15 barriers of small molecules on Ru, Rh, Ir and NiAl, derived from measurements (three are those of functionals that match molecular beams, one of them RPBE), the mean absolute error was 0.41 eV (46% of the mean size) in rev-vdW-DF2, 0.50 (55%) in r²SCAN+rVV10, 0.35 (39%) in optB88-vdW and 0.16 (18%) in RPBE. On average rev-vdW-DF2 put the 7 from the gas 0.56 eV (77%) too low, the 5 splittings on the surface 0.29 eV (31%) too low and the 3 recombinations 0.28 eV (22%) too high. In rev-vdW-DF2, 29 differences between them of over 0.2 eV (0.87 on average) were 58% off, and 86% had the right sign. So rev-vdW-DF2 missed our pass mark (0.2 eV and 25%, with differences under 50% off and 85% right in sign). RPBE met it. Trends between faces are barely tested. No measured case had a halogen, a precursor or a large ligand, or was on Mo or a silicide.", "Against 9 binding energies of H, O and small molecules on Ru, Rh and Ir, derived from measurements, the mean absolute error was 0.33 eV (29% of the mean size) in rev-vdW-DF2, 0.49 (43%) in r²SCAN+rVV10, 0.33 (29%) in optB88-vdW and 0.29 (25%) in RPBE. In rev-vdW-DF2, all of them were too strong. RPBE's error is mostly that of NH₃ and two alkanes, which it binds too weakly or not at all. In rev-vdW-DF2, 7 differences between them of over 0.2 eV (0.61 on average) were 25% off, and 100% had the right sign. So rev-vdW-DF2 missed our pass mark (0.2 eV and 25%, with differences under 50% off and 85% right in sign). Trends between faces are barely tested. No measured case had a halogen, a precursor or a large ligand, or was on Mo or a compound."], "this_network": {"fragments": 65, "steps": {"with a saddle": 100, "with an estimated top": 3}, "layers": 17}, "how_steps_are_given": "Each functional's list is the reaction energy and the barrier (electronic, in eV), and log10 of the rate constant per second at 200, 300 and 400 °C. All are for the bare face, and count from reactants that lie apart, so crowding changes them. A rate is the constant times each reactant's coverage, and a landing's is for one site at its dose's pressure. The bonds and the prefactor are rev-vdW-DF2's, and the prefactor goes with the electronic barrier at 300 °C. The lists of fastest steps rank only scissions, chosen transfers and desorption, and not additions or most other reverse steps, which may be faster.", "cycle": {"simulation": "rev-vdW-DF2's at 375 °C", "outcome": "self-limited growth", "its last cycle's balance for each Rh atom, to two figures, without traces but with side reactions, which an endless supply of gas can make huge": "Rh(acac)3(g) + 12 NH3(g) → Rh(s) + 9 HCN(g) + 6 CO(g) + 25 H2(g) + 1.8 N2(g)", "route": "One closed route along that cycle's net flows, for one unit of Rh. Others run beside it, so its net reaction needn't be the balance.", "net": {"reaction": "Rh(acac)3(g) + 9 NH3(g) → Rh(s) + 9 HCN(g) + 6 CO(g) + 39/2 H2(g)", "electronic energy, and free energy at 200, 300 and 400 °C with each gas at 1 bar, in eV": {"rev-vdW-DF2": [28.69, 7.61, 4.23, 0.82], "r²SCAN+rVV10": [32.05, 10.98, 7.6, 4.19], "optB88-vdW": [27.53, 6.45, 3.08, -0.34], "RPBE": [25.46, 4.39, 1.01, -2.4]}, "agreement": "The functionals agree on the sign at 300 °C, where they differ by up to 6.59 eV, or 166% of its mean size.", "by_other_methods": {"about": "Enthalpy at 298 K, partly from measurement. The gases and the solid's free atoms are in each method, in Gaussians, with rev-vdW-DF2's vibrations. The atoms condense by their elements' measured enthalpies of sublimation (CRC Handbook, 2000), and a compound forms from its elements in rev-vdW-DF2. It has no spin–orbit coupling, whose lowering of a heavy atom would put deposition further downhill. No rate or simulation uses it. Against the tabulated enthalpies of 12 reductions of gaseous halides and oxides by H₂, the mean absolute error was 0.46 eV (20% of the mean size) in ωB97M-V, 0.55 (23%) in ωB97M(2) and 0.35 (15%) in CCSD(T). So ωB97M-V missed our pass mark (0.5 eV and 15%). On the 26 reactions by which the slabs' methods were checked, the mean absolute error was 0.72 eV (21% of the mean size) in ωB97M-V, 0.85 (25%) in ωB97M(2) and 0.32 (9.4%) in CCSD(T). On the 3 that burn ligands, the mean absolute error was 1.68 eV (2.7% of the mean size) in ωB97M-V, 1.68 (2.7%) in ωB97M(2) and 0.32 (2.1%) in CCSD(T) (on the 1 that gave a value). No scored case had Rh or Ir.", "enthalpy_at_25_°C_eV": {"ωB97M-V": 22.25, "ωB97M(2)": 21.66}}}, "doses": [{"dose": "Rh(acac)3", "sum": "Rh(acac)3(g) → Rh(s) + 6 CO(g) + 21/2 H2(g) + 9 C*", "steps": [{"step": "Rh(acac)3(g) → Rh(acac)3*", "rev-vdW-DF2": [-2.44, 0.0, 3.6, 3.6, 3.5], "r²SCAN+rVV10": [-3.27, 0.0, 3.6, 3.6, 3.5], "optB88-vdW": [-2.52, 0.0, 3.6, 3.6, 3.5], "RPBE": [1.55, 1.55, -21.9, -19.1, -17.1]}, {"step": "Rh(acac)3* → Rh(CH3C(O)CHC(CH2)O)(acac)2* + H*", "rev-vdW-DF2": [-1.2, 0.39, 10.1, 10.6, 10.9], "r²SCAN+rVV10": [-1.55, 0.33, 10.7, 11.1, 11.4], "optB88-vdW": [-1.04, 0.5, 8.9, 9.6, 10.1], "RPBE": [0.23, 0.5, 8.9, 9.6, 10.1], "bonds_at_the_saddle": "C–H 1.39 Å", "log10_prefactor": 14.0}, {"step": "Rh(CH3C(O)CHC(CH2)O)(acac)2* → Rh(acac)2* + CH3C(O)CHC(CH2)O*", "rev-vdW-DF2": [-0.39, 0.96, 4.5, 6.2, 7.5], "r²SCAN+rVV10": [-0.4, 1.09, 3.1, 5.1, 6.5], "optB88-vdW": [-0.33, 0.92, 5.0, 6.6, 7.8], "RPBE": [-0.82, 0.56, 8.7, 9.8, 10.5], "bonds_at_the_saddle": "Rh–O 2.72 Å", "log10_prefactor": 14.7}, {"step": "Rh(acac)2* → Rh(CH3C(O)CHC(CH2)O)(acac)* + H*", "rev-vdW-DF2": [-0.42, 0.42, 10.5, 11.1, 11.5], "r²SCAN+rVV10": [-0.53, 0.39, 10.7, 11.3, 11.7], "optB88-vdW": [-0.36, 0.47, 9.9, 10.6, 11.1], "RPBE": [-0.28, 0.41, 10.6, 11.2, 11.6], "bonds_at_the_saddle": "C–H 1.41 Å", "log10_prefactor": 14.8}, {"step": "Rh(CH3C(O)CHC(CH2)O)(acac)* → Rh(acac)* + CH3C(O)CHC(CH2)O*", "note": "Its top is the highest of several saddles.", "rev-vdW-DF2": [0.93, 1.29, 0.2, 2.7, 4.3], "r²SCAN+rVV10": [1.1, 1.36, -0.5, 2.1, 3.8], "optB88-vdW": [0.89, 1.26, 0.6, 2.9, 4.6], "RPBE": [0.27, 1.07, 2.7, 4.7, 6.0], "bonds_at_the_saddle": "Rh–O 2.47 Å", "log10_prefactor": 14.0}, {"step": "Rh(acac)* → Rh(CH3C(O)CHC(CH2)O)* + H*", "rev-vdW-DF2": [-0.53, 0.35, 9.9, 10.3, 10.6], "r²SCAN+rVV10": [-0.7, 0.29, 10.5, 10.8, 11.0], "optB88-vdW": [-0.42, 0.46, 8.8, 9.4, 9.8], "RPBE": [-0.15, 0.61, 7.1, 8.0, 8.7], "bonds_at_the_saddle": "C–H 1.40 Å", "log10_prefactor": 13.4}, {"step": "Rh(CH3C(O)CHC(CH2)O)* → Rh* + CH3C(O)CHC(CH2)O*", "rev-vdW-DF2": [0.39, 0.71, 5.3, 6.6, 7.6], "r²SCAN+rVV10": [0.37, 0.68, 5.6, 6.9, 7.8], "optB88-vdW": [0.41, 0.71, 5.3, 6.6, 7.6], "RPBE": [0.4, 0.77, 4.7, 6.2, 7.2], "bonds_at_the_saddle": "Rh–O 2.38 Å", "log10_prefactor": 12.9}, {"step": "CH3C(O)CHC(CH2)O* → CH2C(O)CHC(CH2)O* + H*", "times": "3", "rev-vdW-DF2": [-0.4, 0.26, 10.7, 10.9, 11.1], "r²SCAN+rVV10": [-0.52, 0.2, 11.3, 11.4, 11.6], "optB88-vdW": [-0.29, 0.39, 9.3, 9.8, 10.2], "RPBE": [-0.12, 0.52, 7.9, 8.7, 9.2], "bonds_at_the_saddle": "C–H 1.44 Å", "log10_prefactor": 13.2}, {"step": "CH2C(O)CHC(CH2)O* → CH2C(O)CHC(CH)O* + H*", "times": "3", "rev-vdW-DF2": [0.54, 1.13, 3.2, 5.1, 6.4], "r²SCAN+rVV10": [0.63, 1.24, 2.0, 4.1, 5.5], "optB88-vdW": [0.62, 1.2, 2.4, 4.4, 5.8], "RPBE": [0.38, 0.99, 4.7, 6.3, 7.4], "bonds_at_the_saddle": "C–H 1.58 Å", "log10_prefactor": 15.0}, {"step": "CH2C(O)CHC(CH)O* → CH2C(O)CHCO* + CH*", "times": "3", "rev-vdW-DF2": [-0.68, 0.52, 7.8, 8.7, 9.4], "r²SCAN+rVV10": [-0.86, 0.52, 7.8, 8.7, 9.4], "optB88-vdW": [-0.59, 0.6, 7.0, 8.1, 8.8], "RPBE": [-0.45, 0.65, 6.4, 7.6, 8.4], "bonds_at_the_saddle": "C–C 1.82 Å", "log10_prefactor": 13.3}, {"step": "CH2C(O)CHCO* → CH2C(CH)O* + CO*", "times": "3", "rev-vdW-DF2": [-0.26, 0.82, 5.4, 6.9, 7.9], "r²SCAN+rVV10": [-0.28, 0.91, 4.4, 6.1, 7.3], "optB88-vdW": [-0.23, 0.81, 5.5, 7.0, 8.0], "RPBE": [-0.44, 0.6, 7.7, 8.8, 9.6], "bonds_at_the_saddle": "C–C 1.83 Å", "log10_prefactor": 14.1}, {"step": "CH2C(CH)O* → CH2C(C)O* + H*", "times": "3", "rev-vdW-DF2": [-0.1, 0.45, 10.3, 10.9, 11.4], "r²SCAN+rVV10": [-0.17, 0.56, 9.1, 10.0, 10.6], "optB88-vdW": [-0.02, 0.47, 10.1, 10.8, 11.3], "RPBE": [-0.04, 0.23, 12.6, 12.9, 13.1], "bonds_at_the_saddle": "C–H 1.55 Å", "log10_prefactor": 14.9}, {"step": "CH2C(C)O* → CH2CO* + C*", "times": "3", "rev-vdW-DF2": [-0.29, 0.55, 8.4, 9.3, 10.0], "r²SCAN+rVV10": [-0.39, 0.65, 7.3, 8.5, 9.3], "optB88-vdW": [-0.27, 0.54, 8.5, 9.4, 10.1], "RPBE": [-0.27, 0.39, 10.1, 10.8, 11.2], "bonds_at_the_saddle": "C–C 1.99 Å", "log10_prefactor": 14.2}, {"step": "CH2CO* → CHCO* + H*", "times": "3", "rev-vdW-DF2": [-0.17, 0.5, 9.6, 10.3, 10.8], "r²SCAN+rVV10": [-0.14, 0.56, 8.9, 9.7, 10.3], "optB88-vdW": [-0.12, 0.55, 9.0, 9.8, 10.4], "RPBE": [-0.26, 0.4, 10.6, 11.2, 11.6], "bonds_at_the_saddle": "C–H 1.54 Å", "log10_prefactor": 14.7}, {"step": "CHCO* → CO* + CH*", "times": "3", "rev-vdW-DF2": [-1.19, 0.24, 11.0, 11.4, 11.7], "r²SCAN+rVV10": [-1.33, 0.2, 11.4, 11.8, 12.0], "optB88-vdW": [-1.13, 0.32, 10.1, 10.7, 11.0], "RPBE": [-1.11, 0.31, 10.2, 10.8, 11.1], "bonds_at_the_saddle": "C–C 1.59 Å", "log10_prefactor": 13.5}, {"step": "CO* → CO(g)", "times": "6", "rev-vdW-DF2": [2.1, 2.1, -5.7, -1.9, 0.7], "r²SCAN+rVV10": [2.3, 2.3, -7.8, -3.7, -0.8], "optB88-vdW": [2.0, 2.0, -4.6, -1.0, 1.5], "RPBE": [1.58, 1.58, -0.2, 2.7, 4.6], "log10_prefactor": 16.6}, {"step": "CH* → C* + H*", "times": "6", "rev-vdW-DF2": [0.28, 1.03, 3.5, 5.2, 6.4], "r²SCAN+rVV10": [0.17, 0.98, 3.9, 5.6, 6.8], "optB88-vdW": [0.35, 1.09, 2.8, 4.6, 5.9], "RPBE": [0.37, 1.1, 2.7, 4.5, 5.9], "bonds_at_the_saddle": "C–H 1.61 Å", "log10_prefactor": 14.2}, {"step": "2 H* → H2*, with no saddle by assumption", "times": "21/2", "note": "Many starts of H2* fell apart as they relaxed on the learned potential PET-MAD, so the simulation lets it split and rejoin with no saddle, beside any path that has one. DFT didn't test that.", "reaction_energy_eV": {"rev-vdW-DF2": 0.57, "r²SCAN+rVV10": 0.62, "optB88-vdW": 0.53, "RPBE": 0.53}}, {"step": "H2* → H2(g)", "times": "21/2", "rev-vdW-DF2": [0.47, 0.47, 9.4, 10.2, 10.7], "r²SCAN+rVV10": [0.65, 0.65, 7.4, 8.6, 9.3], "optB88-vdW": [0.39, 0.39, 10.3, 10.9, 11.3], "RPBE": [0.22, 0.22, 12.0, 12.3, 12.6], "log10_prefactor": 14.3}, {"step": "Rh* → Rh(s)", "reaction_energy_eV": {"rev-vdW-DF2": -1.55, "r²SCAN+rVV10": -1.62, "optB88-vdW": -1.47, "RPBE": -1.36}}]}, {"dose": "NH3", "sum": "9 NH3(g) + 9 C* → 9 HCN(g) + 9 H2(g)", "steps": [{"step": "NH3(g) → NH3*", "times": "9", "rev-vdW-DF2": [-1.14, 0.0, 5.3, 5.2, 5.2], "r²SCAN+rVV10": [-1.26, 0.0, 5.3, 5.2, 5.2], "optB88-vdW": [-1.13, 0.0, 5.3, 5.2, 5.2], "RPBE": [-0.59, 0.0, 5.3, 5.2, 5.2]}, {"step": "NH3* + N* → NH2* + NH*", "times": "9", "rev-vdW-DF2": [0.05, 1.18, 1.1, 3.0, 4.3], "r²SCAN+rVV10": [0.06, 1.26, 0.1, 2.2, 3.7], "optB88-vdW": [0.04, 1.16, 1.2, 3.1, 4.4], "RPBE": [0.16, 1.21, 0.7, 2.6, 4.0], "bonds_at_the_saddle": "N–H 1.15 Å, N–H 1.61 Å", "log10_prefactor": 13.3}, {"step": "NH2* → NH* + H*", "times": "9", "rev-vdW-DF2": [-0.28, 0.91, 5.2, 6.6, 7.6], "r²SCAN+rVV10": [-0.34, 0.91, 5.1, 6.5, 7.6], "optB88-vdW": [-0.22, 0.98, 4.4, 6.0, 7.1], "RPBE": [-0.19, 1.01, 4.0, 5.7, 6.8], "bonds_at_the_saddle": "N–H 1.41 Å", "log10_prefactor": 14.6}, {"step": "NH* → H* + N*", "times": "18", "rev-vdW-DF2": [0.08, 1.17, 2.4, 4.3, 5.7], "r²SCAN+rVV10": [-0.01, 1.18, 2.2, 4.2, 5.6], "optB88-vdW": [0.15, 1.23, 1.8, 3.8, 5.3], "RPBE": [0.13, 1.2, 2.0, 4.0, 5.4], "bonds_at_the_saddle": "N–H 1.46 Å", "log10_prefactor": 14.6}, {"step": "C* + N* → CN*", "times": "9", "rev-vdW-DF2": [0.47, 1.88, -6.2, -2.8, -0.4], "r²SCAN+rVV10": [0.58, 2.05, -8.1, -4.3, -1.6], "optB88-vdW": [0.36, 1.87, -6.2, -2.8, -0.3], "RPBE": [0.3, 1.81, -5.5, -2.2, 0.2], "bonds_at_the_saddle": "C–N 1.84 Å", "log10_prefactor": 13.7}, {"step": "CN* + H* → HCN*", "times": "9", "rev-vdW-DF2": [-0.02, 0.82, 4.6, 6.1, 7.2], "r²SCAN+rVV10": [0.11, 0.87, 4.0, 5.6, 6.8], "optB88-vdW": [-0.05, 0.84, 4.4, 5.9, 7.0], "RPBE": [-0.04, 0.81, 4.6, 6.1, 7.2], "bonds_at_the_saddle": "C–H 1.44 Å", "log10_prefactor": 13.3}, {"step": "HCN* → HCN(g)", "times": "9", "rev-vdW-DF2": [1.53, 1.53, 0.9, 3.6, 5.5], "r²SCAN+rVV10": [1.79, 1.79, -1.9, 1.4, 3.6], "optB88-vdW": [1.42, 1.42, 2.1, 4.7, 6.4], "RPBE": [0.79, 0.79, 8.8, 10.2, 11.1], "log10_prefactor": 17.1}, {"step": "2 H* → H2*, with no saddle by assumption", "times": "9", "values": "as above"}, {"step": "H2* → H2(g)", "times": "9", "values": "as above"}]}]}, "competing_reactions": {"fastest_steps_of_each_reactant_and_ligand": {"Rh(acac)3*": [{"step": "Rh(acac)3* → Rh(CH3C(O)CHC(CH2)O)(acac)2* + H*", "values": "as above"}, {"step": "Rh(acac)3* → Rh(acac)2* + acac*", "note": "Its top isn't a converged saddle, but is held where a learned potential's was.", "rev-vdW-DF2": [-1.3, 0.82, 5.0, 6.5, 7.5], "r²SCAN+rVV10": [-1.54, 0.94, 3.7, 5.4, 6.6], "optB88-vdW": [-1.12, 0.77, 5.5, 6.9, 7.9], "RPBE": [-0.33, 0.83, 4.8, 6.4, 7.4], "log10_prefactor": 13.7}, {"step": "Rh(acac)3* → Rh(acac)3(g)", "rev-vdW-DF2": [2.44, 2.44, -4.0, 0.6, 3.9], "r²SCAN+rVV10": [3.27, 3.27, -12.9, -6.7, -2.4], "optB88-vdW": [2.52, 2.52, -4.8, 0.0, 3.3], "RPBE": [-1.55, 0.0, 13.0, 13.1, 13.1], "log10_prefactor": 22.1}], "NH3*": [{"step": "NH3* → NH3(g)", "rev-vdW-DF2": [1.14, 1.14, 4.3, 6.2, 7.5], "r²SCAN+rVV10": [1.26, 1.26, 3.0, 5.1, 6.5], "optB88-vdW": [1.13, 1.13, 4.4, 6.2, 7.5], "RPBE": [0.59, 0.59, 10.1, 11.0, 11.6], "log10_prefactor": 16.2}, {"step": "acac* + NH3* → Hacac* + NH2*", "rev-vdW-DF2": [0.24, 0.91, 2.9, 4.5, 5.6], "r²SCAN+rVV10": [0.23, 0.92, 2.8, 4.3, 5.5], "optB88-vdW": [0.29, 0.9, 3.0, 4.6, 5.7], "RPBE": [0.36, 0.97, 2.2, 3.9, 5.1], "bonds_at_the_saddle": "N–H 1.76 Å, O–H 1.02 Å", "log10_prefactor": 12.5}, {"step": "NH3* + O* → NH2* + OH*", "rev-vdW-DF2": [0.42, 1.04, 2.2, 4.0, 5.2], "r²SCAN+rVV10": [0.34, 1.04, 2.1, 3.9, 5.2], "optB88-vdW": [0.44, 1.03, 2.2, 4.0, 5.3], "RPBE": [0.59, 1.06, 1.9, 3.7, 5.0], "bonds_at_the_saddle": "N–H 2.11 Å, H–O 0.99 Å", "log10_prefactor": 13.1}, {"step": "NH3* → NH2* + H*", "rev-vdW-DF2": [0.13, 1.37, -0.7, 1.6, 3.2], "r²SCAN+rVV10": [0.05, 1.38, -0.8, 1.5, 3.1], "optB88-vdW": [0.19, 1.42, -1.3, 1.1, 2.7], "RPBE": [0.29, 1.52, -2.3, 0.2, 2.0], "bonds_at_the_saddle": "N–H 1.43 Å", "log10_prefactor": 13.6}], "acac*": [{"step": "acac* → CH3C(O)CHC(CH2)O* + H*", "rev-vdW-DF2": [-0.29, 0.39, 10.5, 11.1, 11.4], "r²SCAN+rVV10": [-0.41, 0.32, 11.2, 11.6, 11.9], "optB88-vdW": [-0.25, 0.46, 9.8, 10.4, 10.9], "RPBE": [-0.26, 0.43, 10.1, 10.7, 11.2], "bonds_at_the_saddle": "C–H 1.42 Å", "log10_prefactor": 14.5}, {"step": "acac* + NH3* → Hacac* + NH2*", "values": "as above"}]}, "the_precursor_alone": {"about": "One dose and purge of the precursor on the clean face at 400 °C, in rev-vdW-DF2's simulation.", "gases_given_off_less_taken_up_per_nm2": {"H2(g)": 6.1, "CO(g)": 3.5, "Rh(acac)3(g)": -0.58}, "left_on_each_nm2": {"C*": 4.0, "C2*": 0.59}, "one_of_its_routes": "Rh(acac)3(g) → Rh(s) + 6 CO(g) + 21/2 H2(g) + 9 C*", "steps": [{"step": "Rh(acac)3(g) → Rh(acac)3*", "values": "as above"}, {"step": "Rh(acac)3* → Rh(CH3C(O)CHC(CH2)O)(acac)2* + H*", "values": "as above"}, {"step": "Rh(CH3C(O)CHC(CH2)O)(acac)2* → Rh(acac)2* + CH3C(O)CHC(CH2)O*", "values": "as above"}, {"step": "Rh(acac)2* → Rh(CH3C(O)CHC(CH2)O)(acac)* + H*", "values": "as above"}, {"step": "Rh(CH3C(O)CHC(CH2)O)(acac)* → Rh(acac)* + CH3C(O)CHC(CH2)O*", "values": "as above"}, {"step": "Rh(acac)* → Rh(CH3C(O)CHC(CH2)O)* + H*", "values": "as above"}, {"step": "Rh(CH3C(O)CHC(CH2)O)* → Rh* + CH3C(O)CHC(CH2)O*", "values": "as above"}, {"step": "CH3C(O)CHC(CH2)O* → CH2C(O)CHC(CH2)O* + H*", "times": "3", "values": "as above"}, {"step": "CH2C(O)CHC(CH2)O* → CH2C(O)CHC(CH)O* + H*", "times": "3", "values": "as above"}, {"step": "CH2C(O)CHC(CH)O* → CH2C(O)CHCO* + CH*", "times": "3", "values": "as above"}, {"step": "CH2C(O)CHCO* → CH2C(CH)O* + CO*", "times": "3", "values": "as above"}, {"step": "CH2C(CH)O* → CH2C(C)O* + H*", "times": "3", "values": "as above"}, {"step": "CH2C(C)O* → CH2CO* + C*", "times": "3", "values": "as above"}, {"step": "CH2CO* → CHCO* + H*", "times": "3", "values": "as above"}, {"step": "CHCO* → CO* + CH*", "times": "3", "values": "as above"}, {"step": "CO* → CO(g)", "times": "6", "values": "as above"}, {"step": "CH* → C* + H*", "times": "6", "values": "as above"}, {"step": "2 H* → H2*, with no saddle by assumption", "times": "21/2", "values": "as above"}, {"step": "H2* → H2(g)", "times": "21/2", "values": "as above"}, {"step": "Rh* → Rh(s)", "values": "as above"}]}, "by_thermodynamics": {"about": "Each reactant's most favourable overall reaction by itself or with the film, whatever its rate, among the calculated solids and this network's gases, by rev-vdW-DF2's free energy at 300 °C.", "Rh(acac)3": {"reaction": "Rh(acac)3(g) → Rh(s) + 27/4 C(s) + 3 CO2(g) + 21/4 CH4(g)", "electronic energy, and free energy at 200, 300 and 400 °C with each gas at 1 bar, in eV": {"rev-vdW-DF2": [-4.12, -9.22, -10.18, -11.11], "r²SCAN+rVV10": [-3.84, -8.94, -9.89, -10.83], "optB88-vdW": [-4.01, -9.11, -10.07, -11.0], "RPBE": [-4.95, -10.05, -11.01, -11.94]}, "agreement": "The functionals agree on the sign at 300 °C, where they differ by up to 1.12 eV, or 11% of its mean size."}, "NH3": {"reaction": "NH3(g) → 3/2 H2(g) + 1/2 N2(g)", "electronic energy, and free energy at 200, 300 and 400 °C with each gas at 1 bar, in eV": {"rev-vdW-DF2": [0.84, -0.01, -0.12, -0.24], "r²SCAN+rVV10": [0.99, 0.14, 0.03, -0.09], "optB88-vdW": [0.77, -0.08, -0.19, -0.31], "RPBE": [0.8, -0.05, -0.16, -0.28]}, "agreement": "The functionals disagree on the sign at 300 °C, where they differ by up to 0.22 eV, or 176% of its mean size."}}, "decomposition_in_the_gas": {"method": "Single points in Gaussian bases in our DFT code, on PBE0-D3(BJ) structures, for the single steps that a search with the learned potential OrbMol-v2 found likeliest. Saddles have transition-state theory's rates, and bonds that break without one a ceiling, from rejoining at every collision. The rates are for 10 Pa of the vapour in 100 Pa of N2, and are forward ones alone, so less is lost where the products rejoin. Surfaces, chains and routes of several steps aren't counted, and can be far faster. Against 5 measured rates of silanes' and aluminium alkyls' eliminations at high pressure, the rates were off by a mean factor of 18.1 in ωB97M-V, 19.8 in PBE0-D3(BJ) and 86.0 in r²SCAN-D4. As free-energy barriers, in ωB97M-V, 8 differences between them of over 0.2 eV (0.68 on average) were 29% off, and 100% had the right sign. So ωB97M-V missed our pass mark (tenfold, with differences under 50% off and 85% right in sign). No transition metal's rate was checked, nor the slowing at low pressure. These rates aren't in the simulation.", "Rh(acac)3": {"fastest_at_400_°C": "Rh(acac)3 → Rh(acac)2 + acac", "log10 of a ceiling on the calculated channels' forward rate per second at 200, 300 and 400 °C": {"ωB97M-V": [-8.3, -3.0, 0.8], "PBE0-D3(BJ)": [-8.3, -2.9, 0.8], "r²SCAN-D4": [-11.1, -5.8, -1.7], "ωB97M(2)": [-11.8, -5.9, -1.7]}}, "NH3": {"fastest_at_400_°C": "NH3 → NH2 + H", "log10 of a ceiling on the calculated channels' forward rate per second at 200, 300 and 400 °C": {"ωB97M-V": [-38.2, -29.6, -23.6], "PBE0-D3(BJ)": [-36.8, -28.6, -22.7], "r²SCAN-D4": [-36.3, -28.1, -22.3], "ωB97M(2)": [-38.4, -29.8, -23.8], "CCSD(T)": [-37.9, -29.4, -23.5]}}}}, "simulated_growth": {"about": "Simulated every 25 °C. Growth is the metal's atoms a nm² in the last cycle, and counts from 0.15. It's unlimited, as in chemical vapour deposition, if it's over 30 or if a dose of the precursor by itself still deposits over a quarter as much after 200 to 1,900 s of it, on the shared steps, which lack any traps or routes that this cycle's add. That deposit may then still be changing, by tenfold or more. What one reactant deposits otherwise is named at about that share, and etching is a net loss of the metal. Such rates assume an endless supply of gas. Self-limited growth needn't be saturated, since the cycle may clear the residues that stop a reactant by itself. A window is where growth is self-limited, the metal's share of the deposit is within 9 at.% of the film's, the precursor doesn't go on depositing with its residues, and no foreign solid is named. One is named only if it's favoured at the end of every dose (in unlimited growth, of the precursor's), among the elements and the incomplete set of compounds, nearly all binary, that were calculated. The face also has to hold over one atom a nm² of each of its foreign elements, even if only in whole ligands, so a solid may be favoured within a window too. Of several, the one that gains most for each of its atoms is named, though another may be more stable. All four functionals put every checked deposition from a halide, a carbonyl or RuO4 too far uphill, by about half of its enthalpy's mean size, so a lack of growth, or etching, may be false even where they agree.", "doubt": "The precursor's carbon has no sink in the model's main runs, so any that stays shuts the face, and limits the growth by assumption. A lack of deposition by the precursor alone, or a window's upper end, is therefore no sign that it's stable. In the other limit, if its carbon can also become graphite with no barrier, which may be too easy, the precursor alone first goes on depositing at 225 °C in rev-vdW-DF2. Only bare C atoms and chains become graphite, so any other fragments can jam the face, and delay that by over 100 K.", "rev-vdW-DF2": {"outcomes": {"50 to 225 °C": "no growth of Rh, with solid C favoured", "250 to 300 °C": "self-limited growth, with solid C favoured", "325 to 650 °C": "self-limited growth"}, "°C": [100, 150, 200, 250, 300, 350, 400], "Rh in a cycle": [0, 0, 0.013, 0.19, 0.73, 0.81, 0.88], "Rh from the precursor alone, with no sink for its carbon": [0, 0, 0, 0, 0, 0, 0], "Rh from the precursor alone, if its residues can form solids, and its carbon graphite, with no barrier": [0, 0, 0.063, 1.3, 15, 120, 770], "C left in broken ligands by its first dose": [8.2, 8.8, 8.0, 7.2, 6.6, 5.9, 5.2], "at_225_°C_where_the_cycles_give_no_growth": {"left_on_each_nm2": {"N*": 5.7, "CH*": 4.0, "C*": 1.8, "CHC*": 0.27}, "most_limiting_step": "C* + N* → CN*, in the dose and purge of NH3. Its barrier on the bare face is 1.88 eV. Made ten times faster both ways, it raises the growth a few cycles later from 0.06 to 0.17, the most of 23 tried that pile up no residue. Over the last 20 of 200 more cycles the mean growth is 0.17 with that haste, and 0.06 without."}}, "r²SCAN+rVV10": {"outcomes": {"50 to 250 °C": "no growth of Rh, with solid C favoured", "275 to 325 °C": "self-limited growth, with solid C favoured", "350 to 650 °C": "self-limited growth"}, "°C": [100, 150, 200, 250, 300, 350, 400], "Rh in a cycle": [0, 0, 0, 0.049, 0.47, 1.1, 1.1], "Rh from the precursor alone, with no sink for its carbon": [0, 0.0091, 0, 0, 0, 0, 0], "Rh from the precursor alone, if its residues can form solids, and its carbon graphite, with no barrier": [0, 0.02, 0.038, 0.66, 7.9, 73, 460], "C left in broken ligands by its first dose": [8.3, 8.5, 11, 7.8, 7.9, 7.7, 7.3], "at_250_°C_where_the_cycles_give_no_growth": {"left_on_each_nm2": {"N*": 6.3, "CH*": 5.7, "C*": 1.2, "CHC*": 0.25}, "most_limiting_step": "C* + N* → CN*, in the dose and purge of NH3. Its barrier on the bare face is 2.05 eV. Made ten times faster both ways, it raises the growth a few cycles later from 0.049 to 0.16, the most of 20 tried that pile up no residue. Over the last 20 of 200 more cycles the mean growth is 0.16 with that haste, and 0.049 without."}}, "optB88-vdW": {"outcomes": {"50 to 225 °C": "no growth of Rh, with solid C favoured", "250 to 300 °C": "self-limited growth, with solid C favoured", "325 to 650 °C": "self-limited growth"}, "°C": [100, 150, 200, 250, 300, 350, 400], "Rh in a cycle": [0, 0, 0.013, 0.18, 0.74, 0.84, 0.91], "Rh from the precursor alone, with no sink for its carbon": [0.005, 0, 0, 0, 0, 0, 0], "Rh from the precursor alone, if its residues can form solids, and its carbon graphite, with no barrier": [0.0052, 0.014, 0.28, 5.0, 55, 430, 2500], "C left in broken ligands by its first dose": [8.8, 9.8, 8.0, 7.5, 7.0, 6.2, 5.3], "at_225_°C_where_the_cycles_give_no_growth": {"left_on_each_nm2": {"N*": 5.8, "CH*": 4.0, "C*": 1.4, "CHC*": 0.54}, "most_limiting_step": "C* + N* → CN*, in the dose and purge of NH3. Its barrier on the bare face is 1.87 eV. Made ten times faster both ways, it raises the growth a few cycles later from 0.058 to 0.17, the most of 23 tried that pile up no residue. Over the last 20 of 200 more cycles the mean growth is 0.17 with that haste, and 0.058 without."}}, "RPBE": {"outcomes": {"50 to 650 °C": "no growth of Rh"}, "°C": [100, 150, 200, 250, 300, 350, 400], "Rh in a cycle": [0, 0, 0, 0, 0, 0, 0], "Rh from the precursor alone, with no sink for its carbon": [0, 0, 0, 0, 0, 0, 0], "Rh from the precursor alone, if its residues can form solids, and its carbon graphite, with no barrier": [0, 0, 0, 0, 0, 0, 0], "C left in broken ligands by its first dose": [0, 0, 0, 0, 0, 0, 0], "at_400_°C_where_the_cycles_give_no_growth": {"left_on_each_nm2": {"N*": 2.7}}}, "rev-vdW-DF2, if every adsorbate crowds every other": {"50 to 375 °C": "no growth of Rh, with solid C favoured", "400 to 650 °C": "self-limited growth"}}, "one_simulated_cycle": {"about": "Cycle 4 of rev-vdW-DF2's simulation at 375 °C, on each nm². Only the largest amounts are given.", "doses": [{"dose": "Rh(acac)3", "gases_given_off_less_taken_up": {"H2(g)": 7.2, "CO(g)": 5.0, "HCN(g)": 3.2, "Rh(acac)3(g)": -0.84}, "left_after_its_purge": {"C*": 4.1, "N*": 2.1, "C2*": 0.16}}, {"dose": "NH3", "gases_given_off_less_taken_up": {"H2(g)": 14, "NH3(g)": -10, "HCN(g)": 4.3, "N2(g)": 1.5}, "left_after_its_purge": {"N*": 5.3, "CN*": 0.058}}]}, "simulated_window_up_to_400_°C": {"rev-vdW-DF2": "325 to 400 °C", "r²SCAN+rVV10": "350 to 400 °C", "optB88-vdW": "325 to 400 °C", "RPBE": "none", "agreement": "The functionals disagree on whether there is one.", "rev-vdW-DF2, if every adsorbate crowds every other": "400 °C", "what the precursor's own deposition leaves of each window if its carbon can also become graphite with no barrier": {"rev-vdW-DF2": "none", "r²SCAN+rVV10": "none", "optB88-vdW": "none"}, "caveat": "Within rev-vdW-DF2's window, a long dose of the precursor by itself favours solid C. It might go on decomposing on that solid, which the model can't show, so a real window may end far lower.", "solids_within_a_cycle": "At 375 °C rev-vdW-DF2 favours solid C after Rh(acac)3, by 0.82 eV an atom. The model keeps such atoms on top, for another dose to remove, so a real film may be less pure, or that solid.", "self-limited growth, without the window's other conditions": {"rev-vdW-DF2": "250 to 400 °C", "r²SCAN+rVV10": "275 to 400 °C", "optB88-vdW": "250 to 400 °C", "RPBE": "none"}}}